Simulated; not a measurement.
{"formula": "LiYbW2O8", "space_group": "P2/c", "property": "permittivity and refractive index", "units": {}, "notes": ["The starting structure is a calculated one from the Materials Project, with 24 atoms in the primitive cell.", "Each ground state has the lowest of a few collinear magnetic orders, which needn't be the real crystal's.", "A method without structure_from relaxed the crystal itself. Its time sums all of its runs on this crystal, with any search of magnetic orders. A method with structure_from starts from that ground state, whose runs its time leaves out, and so does one with relaxed_again_from, which then relaxes the crystal by its own method. Runs on elements and free atoms, which many crystals share, are mostly left out too. Machines differ, so like runs' times can differ severalfold. K-points are counted before symmetry."], "calculated": {"hybrid functionals": [{"method": "B3LYP", "program": "dft", "structure_from": "B3LYP", "calculation": "the dielectric response", "magnetic_order_of_its_ground_state": "ferromagnetic, undecided", "qualified_as": {"refractive index": "of the electrons alone, at long wavelengths", "birefringence": "of the electrons alone, at long wavelengths; in size"}, "values": {"static permittivity": 14.9, "electronic permittivity": 3.88, "refractive index": 1.97, "birefringence": 0.0917}, "details": {"static permittivity": "a mean over directions, with 17.5 along a, 12.9 across it in the plane of a and b, and 14.4 normal to that of the calculated P2/c cell", "electronic permittivity": "a mean over directions, with 4.07 along a, 3.76 across it in the plane of a and b, and 3.8 normal to that of the calculated P2/c cell", "refractive index": "a mean over directions, with 2.02 along a, 1.94 across it in the plane of a and b, and 1.95 normal to that of the calculated P2/c cell"}, "vCPU_hours": 609, "longest_run": "B3LYP DFPT Γ-point phonons with their ground state (48 atoms, 8 k-points, spin-polarised): 10 h on 32 vCPUs (AMD EPYC)"}, {"method": "HSE06", "program": "The DFT code and perhaps", "structure_from": "HSE06+D3", "calculation": "the dielectric response", "magnetic_order_of_its_ground_state": "antiferromagnetic, undecided", "qualified_as": {"refractive index": "of the electrons alone, at long wavelengths", "birefringence": "of the electrons alone, at long wavelengths; in size"}, "values": {"electronic permittivity": 3.95, "refractive index": 1.99, "birefringence": 0.0803}, "details": {"electronic permittivity": "a mean over directions, with 4.11 along a, 3.86 across it in the plane of a and b, and 3.88 normal to that of the calculated P2/c cell", "refractive index": "a mean over directions, with 2.03 along a, 1.97 across it in the plane of a and b, and 1.97 normal to that of the calculated P2/c cell"}, "vCPU_hours": 621, "longest_run": "HSE06+D3 DFPT Γ-point phonons with their ground state, unfinished (48 atoms, 12 k-points, spin-polarised): 16 h on 32 vCPUs (AMD EPYC)"}]}, "without_a_value": [{"methods": ["the dielectric response, on r²SCAN", "the dielectric response, on r²SCANh", "the dielectric response, on r²SCAN0", "the dielectric response, on r²SCAN+rVV10", "the dielectric response, on r²SCAN+D3", "the dielectric response, on r²SCAN+D4"], "why": "It gave no result. The electrons did not reach self-consistency."}, {"methods": ["the dielectric response, on HSE06", "the dielectric response, on HSEsol", "the dielectric response, on PBE0"], "why": "It gave no result. The electrons, or their response, did not reach self-consistency."}, {"methods": ["the dielectric response, on LDA"], "why": "Our set-up doesn't run it: A permittivity needs an insulator, and this crystal has no gap, or almost none. That goes by its ground state in LDA, and not by the real crystal."}, {"methods": ["the dielectric response, on PBEsol"], "why": "Our set-up doesn't run it: A permittivity needs an insulator, and this crystal has no gap, or almost none. That goes by its ground state in PBEsol, and not by the real crystal."}, {"methods": ["the dielectric response, on RPBE"], "why": "Our set-up doesn't run it: A permittivity needs an insulator, and this crystal has no gap, or almost none. That goes by its ground state in RPBE, and not by the real crystal."}, {"methods": ["the dielectric response, on revPBE"], "why": "Our set-up doesn't run it: A permittivity needs an insulator, and this crystal has no gap, or almost none. That goes by its ground state in revPBE, and not by the real crystal."}, {"methods": ["the dielectric response, on BLYP"], "why": "It ran, and gave no value of this that we count. Its report says: Permittivity: no result. This run in BLYP, on its own k-mesh, didn't regain the gap that the ground state's run has."}, {"methods": ["the dielectric response, on revPBE+D3"], "why": "Our set-up doesn't run it: A permittivity needs an insulator, and this crystal has no gap, or almost none. That goes by its ground state in revPBE+D3, and not by the real crystal."}, {"methods": ["the dielectric response, on PBE"], "why": "Our set-up doesn't run it: A permittivity needs an insulator, and this crystal has no gap, or almost none. That goes by its ground state in PBE, and not by the real crystal."}, {"methods": ["the dielectric response, on PBE+D3"], "why": "Our set-up doesn't run it: A permittivity needs an insulator, and this crystal has no gap, or almost none. That goes by its ground state in PBE+D3, and not by the real crystal."}, {"methods": ["the dielectric response, on PBE+U"], "why": "Our set-up doesn't run it: A permittivity needs an insulator, and this crystal has no gap, or almost none. That goes by its ground state in PBE+U, and not by the real crystal."}]}